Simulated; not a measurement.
{"formula": "MgTa3S6", "space_group": "P6_322", "property": "electric field gradients and quadrupole couplings", "method": {"name": "r²SCAN", "program": "dft", "known_error": "In our tests on 74 crystals, 83 quadrupole couplings of various elements lay typically 10% from the measured ones, and within 25% four times in five, though small ones can be far off."}, "notes": ["The gradients are for atoms at rest. Vzz is the tensor's principal value of largest size. A coupling is the size of eQVzz/h, for the isotope's tabulated quadrupole moment Q (Stone, IAEA, INDC(NDS)-0833, 2021). A site's number counts its element's sites in the structure's order.", "Spin–orbit coupling is left out, which can move the gradients at and beside Ta. In our tests it moved some heavy elements' by next to nothing, and Bi's in Bi₂Se₃ by over half."], "caution": "Some of these results are doubtful; see the notes after them.", "values": {"sites": {"Mg": {"Vzz_1e21_V_per_m2": -0.74, "asymmetry": 0.0, "Vzz_axis": "along c", "isotope": "25Mg", "quadrupole_coupling_size_MHz": 3.58, "highest_NQR_line_MHz": 1.07}, "Ta1": {"Vzz_1e21_V_per_m2": -8.35, "asymmetry": 0.0, "isotope": "181Ta", "quadrupole_coupling_size_MHz": 640, "highest_NQR_line_MHz": 137}, "Ta2": {"Vzz_1e21_V_per_m2": -8.64, "asymmetry": 0.0, "isotope": "181Ta", "quadrupole_coupling_size_MHz": 662, "highest_NQR_line_MHz": 142}, "S": {"Vzz_1e21_V_per_m2": 2.06, "asymmetry": 0.94, "isotope": "33S", "quadrupole_coupling_size_MHz": 3.46, "highest_NQR_line_MHz": 1.97}}}, "structure": {"cell": {"a": 5.788, "c": 12.924}, "sites": [["Mg", "2c", "1/3", "2/3", 0.25], ["Ta", "2a", 0, 0, 0], ["Ta", "4f", "1/3", "2/3", 0.5018], ["S", "12i", -0.0006, 0.3317, 0.1204]], "relaxed_in": "r²SCAN", "starting_structure": "a guess, made by putting other elements into another crystal's structure, and relaxing or resizing it with learned potentials"}, "ground_state": {"method": "r²SCAN", "program": "dft", "energy_above_hull_meV_per_atom": 0, "magnetic_order": "none"}, "notes_on_the_results": {"notes": ["At Ta1, Ta2 and S, a coarser mesh of k-points may change the gradient by up to a quarter, or by 0.04 × 10²¹ V/m² where it is small.", "Where the asymmetry is near 1, Vzz's sign and axis say little."]}, "run_times": {"this_property": ["r²SCAN single point with electric field gradients, 2 runs (20 atoms): 13 s (324 k-points) and 15 s (605 k-points) on 16 vCPUs (AMD EPYC)."]}}